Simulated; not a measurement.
{"formula": "MnSnMoO6", "space_group": "P4_2nm", "property": "magnetic ground state among collinear orders", "method": {"name": "r²SCAN+U (U = 1.7 eV on Mn and 2.7 eV on Mo)", "program": "dft", "known_error": "On oxides and halides with a U in our tests, it told rightly whether a magnet has a net moment or is an antiferromagnet in 158 of 184, missed measured ordered moments by 0.3 μB on average, and gave an order to 10 of 11 that really have none. Its competing phases and elements may have used one too. Put on one zero, their energies agreed within 0.13 meV per atom in nine of ten, but about one magnetic run in fifty ended in another state."}, "notes": ["The moments are spins alone, and a site's is that within a sphere whose radius is about 0.4 of its atom's shortest bond. That holds only a third to three quarters of a 4d or 5d ion's spin.", "A label such as O2 counts that element's sites, in the structure's order.", "The values with spin–orbit coupling rest on a further run, with no atom moved and the spins started along c. All the others leave it out.", "The gap in r²SCAN+U may be too narrow, but a U on Mo or W can also open a gap in a crystal that is really a metal."], "caution": "Some of these results are doubtful; see the notes after them.", "structure": {"cell": {"a": 4.595, "c": 9.543}, "sites": [["Mn", "2a", 0, 0, 0], ["Sn", "2a", 0, 0, 0.3335], ["Mo", "2a", 0, 0, 0.6673], ["O", "4c", 0.1909, 0.1909, 0.8275], ["O", "4c", 0.2012, 0.2012, 0.5035], ["O", "4c", 0.2068, 0.2068, 0.1668]], "relaxed_in": "r²SCAN+U (U = 1.7 eV on Mn and 2.7 eV on Mo)", "starting_structure": "a calculated one from the Alexandria database"}, "values": {"magnetic_order": "ferromagnetic", "kind_of_order_is_decided_in_this_method": true, "net_moment_μB_per_formula_unit": 5.0, "magnetisation_T": 0.58, "site_moments_μB": {"Mn": 3.44, "Mo": 0.58, "O2": -0.04}, "with_spin_orbit": {"sizes_of_spin_moments_μB": {"Mn": 3.44, "Mo": 0.58}, "net_spin_moment_μB_per_formula_unit": 5.0}, "without_it_on_the_same_k_points": {"sizes_of_spin_moments_μB": {"Mn": 3.44, "Mo": 0.58}, "net_spin_moment_μB_per_formula_unit": 5.0}, "list_of_orders": [{"order": "parallel spins", "energy_meV_per_magnetic_atom": 0}, {"order": "spins opposed in none of the Mn–Mo pairs at 3.18 Å, half at 3.62 Å and all at 6.37 Å", "energy_meV_per_magnetic_atom": 12.6}, {"order": "spins opposed in half of the Mn–Mo pairs at 3.18 Å, none at 3.62 Å and half at 6.37 Å", "energy_meV_per_magnetic_atom": 21}, {"order": "spins opposed in none of the Mn–Mo pairs at 3.18 Å, half at 3.62 Å and none at 6.37 Å", "energy_meV_per_magnetic_atom": 22}, {"order": "spins opposed in all of the Mn–Mo pairs at 3.18 Å, none at 3.62 Å and all at 6.37 Å", "energy_meV_per_magnetic_atom": 43}, {"order": "Mn opposed to Mo (spins opposed in all of the Mn–Mo pairs at 3.18 Å, all at 3.62 Å and all at 6.37 Å)", "energy_meV_per_magnetic_atom": 90}]}, "ground_state": {"method": "r²SCAN+U", "program": "dft", "energy_above_hull_meV_per_atom": 69}, "notes_on_the_results": {"notes": ["By their coarse meshes of k-points, the list's energies can be several meV off.", "This is the lowest state found from 14 collinear starts. The list's distances and energies, per Mn or Mo atom, are from rougher runs with fewer k-points, on the structure relaxed from parallel spins. With the two compared states relaxed and with the full k-points, the best other state of short period lies 23 meV per Mn or Mo atom higher. An order that turns over less often, as with two layers up and two down, lies closer to parallel spins, at +12.4 meV per Mn or Mo atom with the full k-points, but isn't counted as the best other state. At least one more order whose period is longer than the shortest in its direction lies closer too, and isn't counted either. The list leaves out further states, from +34 up.", "The electrons with a U may settle in several states, and this is the lowest that a search found in this cell."]}}